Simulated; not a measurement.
{"formula": "SrMgAuZn2", "space_group": "Imm2", "property": "Mössbauer parameters", "of": {"nucleus": "197Au"}, "method": {"name": "r²SCAN", "program": "dft", "known_error": "Those of linear gold(I) were 11 to 38% too small, and those of square-planar gold(III) up to 1.9 mm/s off, most of all where the measured one is near zero."}, "notes": ["Spin–orbit coupling is left out, which can move the gradients at and beside Au. In our tests it moved some heavy elements' by next to nothing, and Bi's in Bi₂Se₃ by over half.", "The line was fitted to shifts from −1.47 to +2.45 mm/s, so one outside that range may be further off."], "values": {"sites": {"Au": {"isomer_shift_mm_per_s": null, "quadrupole_splitting_mm_per_s": -1.8, "Vzz_1e21_V_per_m2": -15.7, "asymmetry": 0.72, "Vzz_axis": "along c (towards a neighbouring Zn)"}}}, "structure": {"cell": {"a": 4.246, "b": 4.342, "c": 11.915}, "sites": [["Sr", "2a", 0, 0, 0], ["Mg", "2b", 0, 0.5, 0.2467], ["Au", "2a", 0, 0, 0.6072], ["Zn", "2a", 0, 0, 0.3863], ["Zn", "2b", 0, 0.5, 0.751]], "relaxed_in": "r²SCAN", "starting_structure": "a calculated one from the Alexandria database"}, "ground_state": {"method": "r²SCAN", "program": "dft", "energy_above_hull_meV_per_atom": 50, "magnetic_order": "none"}, "notes_on_the_results": {"notes": ["The parameters are for atoms at rest. Velocities are for the γ ray of 77.3 keV. The splitting has the sign of eQVzz, for the ground level's tabulated quadrupole moment Q of +547 mb (Stone, IAEA, INDC(NDS)-0833, 2021).", "At Au the isomer shift comes out as +5.88 mm/s.", "By Löwdin's projections in the DFT code, Au's d orbitals hold 9.76 electrons, and dxy + dx²−y² − (dxz + dyz)/2 − dz² is 0.00, with z along the axis of Vzz. These counts move charge from anions to cations, so they compare only between sites with like neighbours, and to about 0.03 electron. A positive imbalance makes Vzz more positive, but uneven p orbitals, which aren't counted, often outweigh it.", "The isomer shift is against a source in Pt, from the density at the nucleus by a straight line that is fitted to the measured shifts of 12 sites. It misses those by nearly a fifth of their range, so the shift isn't given as a value."]}, "run_times": {"this_property": ["r²SCAN single point with electric field gradients (5 atoms, 3,840 k-points): 2.3 min on 4 vCPUs (Intel Xeon).", "r²SCAN single point with electric field gradients on a coarser k-mesh as a check (5 atoms, 1,728 k-points): 75 s on 4 vCPUs (Intel Xeon).", "r²SCAN single point (5 atoms, 864 k-points): 36 s on 4 vCPUs (AMD EPYC).", "Together these used 17 vCPU-minutes."]}}